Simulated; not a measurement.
{"formula": "W2MoSe6", "space_group": "P3m1", "property": "electric field gradients and quadrupole couplings", "method": {"name": "r²SCAN+rVV10", "program": "dft", "known_error": "In our tests on 74 crystals, 83 quadrupole couplings of various elements lay typically 10% from the measured ones, and within 25% four times in five, though small ones can be far off."}, "notes": ["The gradients are for atoms at rest. Vzz is the tensor's principal value of largest size. A coupling is the size of eQVzz/h, for the isotope's tabulated quadrupole moment Q (Stone, IAEA, INDC(NDS)-0833, 2021). A site's number counts its element's sites in the structure's order.", "Spin–orbit coupling is left out, which can move the gradients at and beside W. In our tests it moved some heavy elements' by next to nothing, and Bi's in Bi₂Se₃ by over half.", "We haven't compared a gradient at W1 and W2 with measurement, so the known error doesn't cover it.", "The remaining notes are on the crystal's structure and ground state.", "The gap in r²SCAN+rVV10 is typically 20 to 30% too narrow, by our tests."], "values": {"sites": {"W1": {"Vzz_1e21_V_per_m2": -17.3, "asymmetry": 0.0}, "W2": {"Vzz_1e21_V_per_m2": -17.4, "asymmetry": 0.0}, "Mo": {"Vzz_1e21_V_per_m2": -7.01, "asymmetry": 0.0, "Vzz_axis": "along c", "isotope": "95Mo", "quadrupole_coupling_size_MHz": 3.73, "highest_NQR_line_MHz": 1.12}, "Se1": {"Vzz_1e21_V_per_m2": -8.46, "asymmetry": 0.0}, "Se2": {"Vzz_1e21_V_per_m2": -8.4, "asymmetry": 0.0}, "Se3": {"Vzz_1e21_V_per_m2": -8.45, "asymmetry": 0.0}, "Se4": {"Vzz_1e21_V_per_m2": -10.5, "asymmetry": 0.0}, "Se5": {"Vzz_1e21_V_per_m2": -10.9, "asymmetry": 0.0}, "Se6": {"Vzz_1e21_V_per_m2": -8.81, "asymmetry": 0.0}}}, "structure": {"cell": {"a": 3.301, "c": 20.304}, "sites": [["W", "1a", 0, 0, 0], ["W", "1b", "1/3", "2/3", 0.3237], ["Mo", "1a", 0, 0, 0.6469], ["Se", "1a", 0, 0, 0.2417], ["Se", "1a", 0, 0, 0.4057], ["Se", "1b", "1/3", "2/3", 0.082], ["Se", "1b", "1/3", "2/3", 0.5652], ["Se", "1b", "1/3", "2/3", 0.7286], ["Se", "1b", "1/3", "2/3", 0.918]], "relaxed_in": "r²SCAN+rVV10", "starting_structure": "a calculated one from the Alexandria database"}, "ground_state": {"method": "r²SCAN+rVV10", "program": "dft", "energy_above_hull_meV_per_atom": 11, "magnetic_order": "none"}, "notes_on_the_results": {"notes": ["By Löwdin's projections, Mo's d orbitals hold 5.24 electrons, and dxy + dx²−y² − (dxz + dyz)/2 − dz² is +0.02, with z along the axis of Vzz. These counts move charge from anions to cations, so they compare only between sites with like neighbours, and to about 0.03 electron. A positive imbalance makes Vzz more positive, but uneven p orbitals, which aren't counted, often outweigh it.", "The remaining notes are on the crystal's structure and ground state.", "The crystal lies 11 meV per atom above another structure of this formula, one from our own calculations in space group Cmcm."]}, "run_times": {"this_property": ["r²SCAN+rVV10 single point with electric field gradients (9 atoms, 242 k-points): 30 s on 4 vCPUs (AMD EPYC).", "r²SCAN+rVV10 single point (9 atoms, 242 k-points): 31 s on 4 vCPUs (AMD EPYC).", "Together these used 4.1 vCPU-minutes."]}}